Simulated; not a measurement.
{"formula": "ScIr2Al", "space_group": "P4/mmm", "property": "optical response and colour of a metal", "method": {"name": "r²SCAN", "program": "dft", "known_error": "In our tests on 21 metals, its reflectance near 633 nm missed the measured one by 4 percentage points in the median, but by 19 to 28 in copper, TiN and AuAl₂, and in an earlier test by 38 in VN."}, "notes": ["The spectrum is that of independent particles, without local fields or spin–orbit coupling. The free electrons' damping isn't calculated, but taken as 0.1 eV. The transitions between bands are smeared by 0.1 eV, and their lifetimes, which would smooth peaks and dips, are left out.", "A reflectance is a flat surface's at normal incidence, and the colour is that of its mirror reflection in daylight. They and ε are means over polarisations. The film is free-standing and has that mean ε, and the sunlight is AM1.5G. The sphere is far smaller than the wavelength, and a value for a range is a mean over photon energy.", "The lowest plasmon is taken as the first energy at which ε₁ rises through zero with an ε₂ under 2, or under 5 if that zero is sharp. The strongest peak of energy loss can lie far higher. Over 8 eV ε₁ often grazes zero, so the plasmon can be many eV wide, and another zero could have counted. Its energy hasn't been tested against measurement."], "structure": {"cell": {"a": 3.109, "c": 6.19}, "sites": [["Sc", "1a", 0, 0, 0], ["Ir", "2h", 0.5, 0.5, 0.2663], ["Al", "1b", 0, 0, 0.5]], "relaxed_in": "r²SCAN", "starting_structure": "a calculated one from the Open Quantum Materials Database"}, "values": {"unscreened_plasma_energy_of_free_electrons_eV": 3.62, "least_unscreened_plasma_energy_over_polarisations_eV": 1.87, "polarisation_of_plasmon_and_onset": "across c", "lowest_plasmon_eV": 18.23, "interband_onset_eV": null, "reflectance_percent": {"450 nm": 46, "550 nm": 57, "633 nm": 54, "650 nm": 54}, "permittivity_at_633_nm": {"ε1": 6.1, "ε2": 23}, "interband_ε2": {"0.5 eV": 25, "0.75 eV": 32, "1 eV": 40, "1.25 eV": 28, "1.5 eV": 24, "2 eV": 23, "3 eV": 9.9, "5 eV": 13}, "colour_CIELAB": {"L*": 79, "a*": -5, "b*": 10, "C*": 11}, "sunlight_absorbed_by_an_opaque_piece_percent": 45, "daylight_through_a_10_nm_film_percent": 20, "width_of_hyperbolic_range_eV": 0.15, "absorption_of_a_small_sphere_in_water_um2_per_um3": {"400 to 700 nm": 16, "700 to 1350 nm": 4.9}, "mean_interband_ε2_from_800_to_2500_nm": 31}, "ground_state": {"method": "r²SCAN", "program": "dft", "energy_above_hull_meV_per_atom": 28, "magnetic_order": "none"}, "notes_on_the_results": {"notes": ["The free electrons' plasma energy is 3.62 eV (4.2 across c and 1.9 along c). The plasmon is given for light polarised across c, where the crystal conducts best. That polarisation's ε₁ first rises through zero at 1.10 eV, but with an ε₂ of 19 that is too damped to count as a plasmon. The lowest zero that is sharp, or has little loss, is the plasmon at 18.23 eV.", "Up to 8 eV, the mean ε₂ of the transitions between bands has local peaks of 42 at 0.9 eV and 15 at 4.6 eV. For light polarised across c, the ε₂ of the transitions between bands is already over 1 at 0.3 eV, the lowest energy that is looked at, so no onset is given. A clear window, in which it stays under 1 just above the plasmon, is looked for only where the plasmon lies under 5 eV.", "At 633 nm, by axis, ε is 12 + 23i across c and −6.2 + 22i along c. Depending on the polarisation, it reflects 51% across c and 61% along c, a contrast of 10 points.", "Between 0.5 and 5 eV, a small sphere of it in water absorbs with its most prominent peak at 2.84 eV, where its cross-section for each volume is 25 μm² per μm³ and ε is 0.83 + 7.7i for the polarisation that absorbs most. By 5 eV that cross-section has risen further, to 38. The sphere's plasmon needs ε₁ near −3.5 and a small ε₂.", "From 0.3 eV, the lowest energy that is looked at, to 0.45 eV the crystal is hyperbolic: ε₁ is negative for one polarisation and positive for another, and in both larger in size than ε₂. The loss matters least at 0.30 eV, where ε is −142 + 97i across c and 22 + 15i along c. Its upper end is set by the negative ε₁, and just beyond it ε is −51 + 52i across c.", "The remaining notes are on the crystal's structure and ground state.", "The crystal lies 28 meV per atom above another structure of this formula, one from the Materials Project in space group Fm-3m."]}, "run_times": {"this_property": ["r²SCAN single point with independent-particle optics (4 atoms, 968 k-points, 484-point k-mesh for the optics, 59 bands, k·p interpolation between the k-points): 51 s on 4 vCPUs (Intel Xeon)."]}}